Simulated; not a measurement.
{"formula": "DyFeO3", "space_group": "Pnma", "property": "the electronic and static permittivities, Born charges and optical vibrations at Γ", "method": {"name": "the dielectric response, starting from the crystal as relaxed in HSE06", "program": "our DFT code", "run_in": "HSE06", "as_run": ["Our DFT code calculated the response to a field and the vibrations at Γ by perturbation theory in HSE06, for the relaxed crystal, in its magnetic order. The force constants come from a coarser k-mesh than usual, on which soft polar vibrations come out too soft."], "by_quantity": ["birefringence: HSE06, of the electrons alone, at long wavelengths; in size", "refractive index: HSE06, of the electrons alone, at long wavelengths"], "in_general": "Perturbation theory gives the electronic permittivity and, except in most magnets, the Born charges. Where it can't take the ground state's functional, another stands in. Harmonic vibrations give the ions' part. Against measurements, r²SCAN's electronic permittivity was typically 5% off (HSE06's 2%), at worst 31% high or 66% low, and the top frequency 3%. Across 120 crystals, r²SCAN's static permittivity was typically 4% off below 20, and 21% above. Our DFT code gives the electrons' response and force constants. A repeat uses VASP. Our own scripts take slopes where runs give only forces or Berry phases, impose symmetry and sum rules, find the modes, and apply Gonze and Lee's formulas.", "caveats": ["Our PAW files hold the 4f electrons of Dy in the core, as those of a trivalent ion, so its 4f moments and levels are left out unless a method treats that shell by name."]}, "notes": ["Our DFT code calculated the response to a field and the vibrations at Γ by perturbation theory in HSE06, for the relaxed crystal, in its magnetic order. The force constants come from a coarser k-mesh than usual, on which soft polar vibrations come out too soft."], "structure": {"cell": {"a": 5.582, "b": 7.606, "c": 5.268}, "sites": [["Dy", "4c", 0.0687, 0.25, 0.4807], ["Fe", "4a", 0, 0, 0], ["O", "4c", 0.4598, 0.25, 0.6122], ["O", "8d", 0.1959, 0.5579, 0.6938]], "relaxed_in": "HSE06", "starting_structure": "a measured one from the Crystallography Open Database"}, "values": {"electronic_permittivity": 4.98, "static_permittivity": 25.6, "refractive_index": 2.232, "birefringence": 0.051, "lowest_optical_vibration_at_Γ_in_cm⁻¹": 79, "highest_vibration_at_Γ_without_the_longitudinal_shift_in_cm⁻¹": 669, "highest_vibration_at_Γ_with_the_longitudinal_shift_in_cm⁻¹": 669}, "notes_on_the_results": {"notes": ["Electronic permittivity ε∞, with the ions held: 5.09 along a, 4.87 along b and 4.99 along c, with a mean of 4.98. Well below the gap and above the vibrations, the mean gives a refractive index of 2.232, and the birefringence is 0.051.", "Born charges in e, as means over directions: Dy +3.84, Fe +4.00, O1 −2.62 (principal values −3.21, −2.73 and −1.92), O2 −2.61 (principal values −3.35, −2.34 and −2.14).", "Static permittivity, with the ions free and the cell held: 23.6 along a, 27.1 along b and 26.1 along c, with a mean of 25.6. Of the 20.7 that the ions add to the mean, 3.39 comes from the vibration at 152 cm⁻¹ (kinetic energy 52% O, 29% Dy and 18% Fe), 2.98 from that at 248 cm⁻¹ (68% Fe and 29% O) and 2.94 from that at 311 cm⁻¹ (55% Fe and 43% O). The lowest vibration that adds 0.1 or more is at 112 cm⁻¹ (80% Dy and 18% Fe), and adds 0.15. The polar vibrations' mean frequency, weighted by what each adds and taken over inverse squares, is 221 cm⁻¹.", "Optical vibrations at Γ, without the longitudinal shift, run from 79 to 669 cm⁻¹, and number 57. The lowest one's kinetic energy is 81% Dy and 11% O, and the highest one's 100% O. With the field that a long polar wave brings, the polar vibrations reach 659 cm⁻¹ at most, so the highest frequency is still the 669 of one that isn't polar."]}, "run_times": {"this_calculation": ["Our DFT code, HSE06 DFPT Γ-point phonons with their ground state (20 atoms, 24 k-points, spin-polarised): 30 min on 32 vCPUs (AMD EPYC).", "Our DFT code, HSE06 single point (20 atoms, 24 k-points, spin-polarised): 2.0 min on 16 vCPUs (Intel Xeon).", "Our DFT code, HSE06 DFPT permittivity and Born charges with their ground state (20 atoms, 24 k-points, spin-polarised): 12 min on 32 vCPUs (AMD EPYC).", "Together these used 23 vCPU-hours."]}}